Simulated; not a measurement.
{"material": "amorphous SiO₂/largely crystalline HfO₂ with an oxide layer of 75% P and 25% Y", "family": "dipole layers between amorphous silica and largely crystalline hafnia", "design": {"dopant": "P", "codopant": "Y", "share": 25}, "added_cations_1e14_per_cm2": {"P": 5.44, "Y": 1.81}, "method": "Learned potentials made this structure. NEP89 quenched the two films, and PET-MAD relaxed them, and then, with every mass set to 25 u, melted the middle of the stack at 5000 K, held it at 3200 K for 4.5 ps, cooled it to 1400 K in 9 ps and then to 100 K, and relaxed it. r²SCAN at 500 eV (PAW, Γ point, dipole correction) then relaxed it for up to 12 steps, towards 0.12 eV/Å. Atoms tagged 0 stayed where the potentials put them, and those tagged 2 moved as one body. The undoped stacks' and crystalline oxides' values were calculated beforehand in the DFT code, with the same PAW files. A threshold shift is the vacuum step of a blank, which is the same stack with a layer of HfO₂, less this stack's. Each film's order is measured by the strongest Bragg peak of its outermost 12 cations, which is 1 in a perfect crystal. With only that many atoms, even a glass has a sizeable peak by chance. They are mostly atoms that are held during the melt, so either film can be less ordered nearer the layer. A cell counts only if a chain of bonds to oxygen joins the silica to the hafnia. By our own rule, a bond is within 1.25 times the sum of two covalent radii, or 3.1 Å for Ag, Cd, Hg, Tl, Pb, Bi and Po. This test wasn't applied to the blank's cells, or to those of the check against measurements. In trials with P alone, no chain of bonds joined the silica to the hafnia in 3 of 16 cells. The shift of such a cell is that of two separate faces with the oxide between them, and not of a bonded gate stack.", "check_against_measurements": "This method missed its check: for six elements, differences between mean shifts were 0.32 V off, where 0.25 was allowed and predicting no change gives 0.44. That supports a large change's direction, and not its size. The other quantities are unchecked. No measured shift was compared for P. Measured with Y alone, in other stacks: −0.14 V for 0.1 nm of its oxide, and −0.22 V for 0.7 nm (Zheng et al., IEEE Transactions on Electron Devices, 2022).", "limits": "There is no silicon channel, gate metal or fixed charge, and the layer was put at the interface by hand. The potentials have no explicit long-range electrostatics. PET-MAD's energies favour large dipoles more than r²SCAN's do, so it probably exaggerates differences between layers. The slab's free faces can set its gap. The melt's height is fixed by an assumed volume for each oxide, which the added thickness mostly repeats.", "zero_of_the_shifts": "The blank only adds HfO₂ to HfO₂, which should shift nothing, yet its vacuum step lies 0.26 ± 0.05 V from that of the stack with no layer, for an unknown cause. So the zero of these shifts is unsure by about that much, and those from the blank were mostly more negative than the measured ones.", "threshold_shift_of_all_cells_V": {"mean": -0.42, "standard_error": 0.111, "cells": 114, "mean_from_the_stack_with_no_layer": -0.139}, "r2SCAN": {"vacuum_step_hafnia_less_silica_eV": -1.467, "slab_gap_eV": 3.932, "highest_filled_state_shares": {"Si": 0.01, "O": 0.96, "Hf": 0.01, "P": 0.02, "Y": 0.01}, "lowest_empty_state_shares": {"Si": 0.0, "O": 0.39, "Hf": 0.6, "P": 0.0, "Y": 0.0}, "threshold_shift_V": -0.159, "largest_force_left_eV_per_angstrom": 0.442, "dopants": {"P": {"effective_coordination_number": 3.91, "oxygen_bond_angstrom": 1.536, "share_of_its_oxygens_on_Si": 0.0, "share_of_its_oxygens_on_Hf": 0.7}, "Y": {"effective_coordination_number": 4.12, "oxygen_bond_angstrom": 2.181, "share_of_its_oxygens_on_Si": 0.0, "share_of_its_oxygens_on_Hf": 0.25}}, "strongest_Bragg_peak_of_the_outermost": {"Hf": 1.0, "Si": 0.54}, "fewest_bonds_to_cut_to_part_the_films": 3, "Si_O_Si_bridges": 48, "oxygens_on_one_Si": 0, "O_O_bonds": 0}, "structure_from_the_learned_potentials": {"cell_angstrom": [10.5, 10.5, 30.0], "elements": "Si Si O O Si O O Si O Si Si Si O O O O Si Si O O O O Si O O O O O Si O Si O O O O O Si O Si O Si O O O O O O O O O Si O Si Si Si Si O Si O O O O O Si Si O O O O O O Si O O O O O O Hf O O O O O Hf O O Hf O Hf O O Hf O O O Hf Hf O Hf Hf O O Hf O O O O Hf Hf O Hf Hf Hf O O O O Hf O O O O O O O Hf O Hf Hf O O Hf O O O O Hf Hf Hf O Hf O O O P O O O O O O P Y O P P O P Y O O O O P O O O O O", "tags": "10011110111001011101001010100101101010011100011111101000111000010011101011221221211222222111112112122221121222212121111222111111212221212121112211111111111111111111111111", "positions_angstrom": [[7.147, 4.149, 12.064], [10.06, 7.42, 6.24], [2.42, 7.739, 7.379], [3.665, 8.129, 9.724], [10.242, 0.745, 12.424], [0.606, 3.442, 9.38], [6.1, 5.92, 9.85], [6.4, 3.985, 6.787], [5.402, 10.258, 10.448], [2.342, 1.401, 11.876], [7.462, 1.241, 12.465], [7.18, 6.887, 5.934], [9.618, 8.591, 7.292], [3.856, 1.039, 12.283], [2.889, 2.609, 8.303], [0.753, 9.078, 9.462], [0.605, 3.351, 10.996], [7.393, 4.956, 9.434], [6.654, 5.325, 5.844], [0.165, 4.83, 11.48], [2.307, 5.9, 5.583], [6.117, 7.909, 5.203], [4.924, 5.377, 10.874], [0.992, 3.598, 6.777], [4.119, 4.313, 9.961], [8.722, 7.001, 5.374], [9.929, 7.364, 11.295], [6.251, 1.048, 8.351], [8.091, 9.01, 7.657], [5.637, 4.761, 12.202], [3.432, 8.661, 8.229], [2.029, 0.618, 10.49], [1.272, 0.892, 12.997], [0.709, 1.144, 8.224], [7.298, 3.731, 10.498], [4.889, 4.062, 7.356], [9.42, 5.838, 11.229], [2.571, 5.163, 8.057], [4.986, 8.916, 5.828], [1.838, 8.209, 11.676], [1.482, 0.0, 9.097], [10.134, 9.969, 11.454], [0.806, 8.001, 5.336], [0.138, 6.085, 7.001], [6.625, 2.439, 6.206], [3.05, 1.23, 16.793], [7.548, 1.064, 10.835], [8.261, 5.335, 12.301], [10.143, 2.146, 11.492], [8.774, 5.732, 9.734], [3.375, 7.962, 11.281], [2.778, 10.134, 8.222], [0.386, 8.632, 11.01], [1.266, 2.675, 8.112], [3.678, 4.028, 8.423], [6.469, 0.862, 6.726], [3.923, 6.46, 11.628], [4.945, 10.376, 12.005], [7.194, 2.788, 12.906], [7.447, 4.266, 7.986], [7.717, 10.283, 6.67], [4.834, 8.659, 7.435], [3.55, 8.438, 5.142], [6.759, 0.242, 9.679], [1.484, 5.181, 6.831], [7.299, 7.582, 7.42], [2.089, 2.987, 11.602], [7.727, 9.527, 9.158], [8.833, 0.857, 13.202], [5.354, 0.035, 5.801], [4.293, 8.885, 12.305], [2.321, 7.546, 5.764], [1.691, 7.728, 18.141], [3.305, 8.593, 15.419], [3.685, 4.33, 24.807], [6.13, 7.824, 24.855], [7.811, 0.856, 21.307], [6.45, 6.072, 23.043], [7.567, 0.824, 23.323], [7.234, 9.766, 17.911], [3.729, 6.069, 22.847], [7.685, 9.112, 20.291], [9.302, 2.371, 16.819], [8.984, 9.572, 22.846], [7.568, 4.323, 23.329], [8.938, 7.824, 24.804], [3.684, 0.825, 24.798], [2.318, 7.821, 23.324], [6.125, 0.82, 24.848], [8.988, 0.147, 17.435], [5.033, 0.713, 21.001], [8.704, 7.623, 14.788], [3.212, 5.855, 20.539], [7.299, 7.258, 16.937], [8.932, 0.826, 24.799], [2.895, 7.817, 21.105], [9.579, 4.499, 17.089], [10.232, 6.072, 24.432], [7.585, 6.503, 19.967], [2.319, 4.323, 23.329], [4.983, 9.57, 24.426], [6.449, 2.574, 23.04], [1.204, 9.573, 23.045], [4.469, 2.663, 20.888], [8.262, 1.373, 18.906], [6.129, 4.319, 24.858], [0.791, 2.445, 18.286], [8.977, 2.577, 22.846], [4.981, 6.071, 24.434], [2.315, 0.824, 23.327], [3.728, 2.58, 22.848], [6.787, 8.008, 18.809], [7.57, 7.822, 23.328], [1.28, 2.459, 20.271], [1.2, 6.072, 23.037], [10.321, 1.221, 20.77], [7.872, 4.385, 21.251], [5.241, 9.036, 19.642], [8.687, 2.57, 20.559], [8.936, 4.33, 24.804], [3.732, 9.57, 22.842], [1.198, 2.573, 23.037], [2.463, 0.944, 21.229], [10.009, 7.781, 21.079], [2.526, 4.02, 21.176], [6.36, 2.684, 20.05], [9.53, 9.672, 20.701], [10.103, 9.808, 18.812], [10.231, 9.571, 24.434], [9.483, 5.922, 20.624], [0.88, 7.82, 24.854], [0.874, 0.824, 24.856], [4.98, 2.572, 24.433], [10.348, 3.861, 20.649], [0.879, 4.32, 24.855], [3.321, 2.318, 19.172], [3.688, 7.823, 24.797], [3.663, 9.691, 20.674], [10.23, 2.573, 24.431], [6.622, 4.718, 19.532], [2.983, 10.352, 18.795], [6.587, 0.42, 19.625], [6.454, 9.571, 23.035], [8.978, 6.074, 22.846], [4.948, 4.712, 20.741], [4.527, 5.447, 17.739], [4.205, 5.918, 16.354], [0.87, 5.468, 17.305], [5.504, 4.267, 17.792], [6.232, 0.252, 12.915], [0.505, 0.736, 16.421], [8.391, 5.381, 15.765], [3.672, 1.136, 18.142], [1.938, 9.479, 16.759], [5.294, 6.485, 18.683], [0.383, 2.204, 16.789], [0.815, 6.543, 18.41], [0.749, 3.399, 15.955], [9.535, 8.988, 15.092], [4.304, 7.119, 14.558], [1.179, 5.974, 19.84], [8.489, 4.191, 18.73], [5.174, 1.008, 18.181], [8.487, 10.03, 15.502], [7.656, 6.739, 15.56], [3.27, 5.216, 18.587], [6.451, 6.66, 14.659], [9.762, 6.627, 18.58], [10.322, 8.709, 16.383], [10.385, 9.256, 13.911]]}, "structure_after_r2SCAN": {"cell_angstrom": [10.5, 10.5, 30.0], "elements": "Si Si O O Si O O Si O Si Si Si O O O O Si Si O O O O Si O O O O O Si O Si O O O O O Si O Si O Si O O O O O O O O O Si O Si Si Si Si O Si O O O O O Si Si O O O O O O Si O O O O O O Hf O O O O O Hf O O Hf O Hf O O Hf O O O Hf Hf O Hf Hf O O Hf O O O O Hf Hf O Hf Hf Hf O O O O Hf O O O O O O O Hf O Hf Hf O O Hf O O O O Hf Hf Hf O Hf O O O P O O O O O O P Y O P P O P Y O O O O P O O O O O", "tags": "10011110111001011101001010100101101010011100011111101000111000010011101011221221211222222111112112122221121222212121111222111111212221212121112211111111111111111111111111", "positions_angstrom": [[7.196, 4.133, 12.036], [10.06, 7.42, 6.24], [2.42, 7.739, 7.379], [3.725, 8.101, 9.703], [10.224, 0.933, 12.341], [0.64, 3.472, 9.376], [6.163, 5.946, 9.837], [6.4, 3.985, 6.787], [5.4, 10.361, 10.442], [2.366, 1.458, 11.876], [7.477, 1.22, 12.472], [7.18, 6.887, 5.934], [9.618, 8.591, 7.292], [3.872, 1.105, 12.314], [2.889, 2.609, 8.303], [0.758, 9.132, 9.59], [0.667, 3.474, 10.988], [7.422, 4.941, 9.424], [6.654, 5.325, 5.844], [0.291, 4.982, 11.43], [2.307, 5.9, 5.583], [6.117, 7.909, 5.203], [4.973, 5.412, 10.826], [0.992, 3.598, 6.777], [4.162, 4.33, 9.95], [8.722, 7.001, 5.374], [9.821, 7.442, 11.126], [6.251, 1.048, 8.351], [8.091, 9.01, 7.657], [5.695, 4.835, 12.207], [3.432, 8.661, 8.229], [2.068, 0.714, 10.475], [1.238, 0.979, 12.964], [0.709, 1.144, 8.224], [7.232, 3.712, 10.47], [4.889, 4.062, 7.356], [9.475, 5.888, 11.142], [2.571, 5.163, 8.057], [4.986, 8.916, 5.828], [1.877, 8.138, 11.603], [1.484, 0.003, 9.129], [10.126, 10.119, 11.446], [0.806, 8.001, 5.336], [0.138, 6.085, 7.001], [6.625, 2.439, 6.206], [3.534, 0.359, 16.513], [7.611, 1.046, 10.843], [8.336, 5.284, 12.19], [10.105, 2.358, 11.519], [8.842, 5.637, 9.666], [3.413, 7.977, 11.272], [2.778, 10.134, 8.222], [0.366, 8.682, 11.203], [1.266, 2.675, 8.112], [3.678, 4.028, 8.423], [6.469, 0.862, 6.726], [4.012, 6.478, 11.625], [4.944, 10.424, 12.0], [7.162, 2.774, 12.875], [7.447, 4.266, 7.986], [7.717, 10.283, 6.67], [4.834, 8.659, 7.435], [3.55, 8.438, 5.142], [6.777, 0.258, 9.682], [1.484, 5.181, 6.831], [7.299, 7.582, 7.42], [2.119, 3.054, 11.619], [7.714, 9.525, 9.154], [8.871, 0.911, 13.24], [5.354, 0.035, 5.801], [4.277, 8.965, 12.232], [2.321, 7.546, 5.764], [2.088, 6.908, 17.895], [3.922, 7.598, 15.196], [4.209, 3.43, 24.528], [6.655, 6.924, 24.576], [8.321, -0.057, 21.024], [6.974, 5.172, 22.764], [8.091, -0.076, 23.044], [7.625, 8.956, 17.601], [4.254, 5.169, 22.568], [8.121, 8.246, 19.985], [9.79, 1.488, 16.532], [9.508, 8.672, 22.567], [8.092, 3.423, 23.05], [9.462, 6.924, 24.525], [4.208, -0.075, 24.519], [2.843, 6.921, 23.046], [6.65, -0.08, 24.569], [9.38, -0.672, 17.118], [5.504, -0.18, 20.707], [9.28, 6.7, 14.358], [3.69, 4.978, 20.34], [8.256, 6.604, 16.674], [9.456, -0.074, 24.52], [3.358, 6.94, 20.867], [10.183, 3.648, 16.882], [10.756, 5.172, 24.153], [8.097, 5.62, 19.658], [2.843, 3.423, 23.05], [5.508, 8.67, 24.147], [6.973, 1.674, 22.762], [1.728, 8.673, 22.766], [4.978, 1.8, 20.609], [8.714, 0.509, 18.634], [6.653, 3.419, 24.579], [1.246, 1.578, 18.015], [9.502, 1.677, 22.568], [5.505, 5.171, 24.155], [2.84, -0.076, 23.048], [4.253, 1.68, 22.569], [7.32, 7.139, 18.464], [8.094, 6.922, 23.049], [1.779, 1.547, 20.0], [1.724, 5.172, 22.759], [10.81, 0.296, 20.432], [8.369, 3.508, 20.963], [5.677, 8.04, 19.33], [9.178, 1.678, 20.285], [9.46, 3.43, 24.525], [4.256, 8.67, 22.563], [1.723, 1.673, 22.758], [2.952, 0.042, 20.956], [10.454, 6.9, 20.727], [3.049, 3.107, 20.897], [6.865, 1.799, 19.819], [9.972, 8.79, 20.372], [10.418, 8.834, 18.417], [10.755, 8.672, 24.155], [9.959, 5.019, 20.347], [1.405, 6.92, 24.575], [1.399, -0.076, 24.577], [5.505, 1.673, 24.154], [10.848, 2.956, 20.359], [1.403, 3.42, 24.576], [3.788, 1.454, 18.902], [4.212, 6.923, 24.518], [4.158, 8.784, 20.382], [10.754, 1.673, 24.152], [7.134, 3.815, 19.197], [3.463, 9.489, 18.524], [7.049, -0.454, 19.338], [6.979, 8.671, 22.756], [9.502, 5.174, 22.567], [5.456, 3.881, 20.419], [5.068, 4.468, 17.376], [4.647, 4.707, 15.96], [1.545, 4.546, 17.054], [5.818, 3.156, 17.632], [6.25, 0.245, 12.916], [0.989, -0.18, 16.189], [9.034, 4.532, 15.531], [4.141, 0.274, 17.868], [2.53, 8.565, 16.434], [6.136, 5.49, 17.954], [0.866, 1.295, 16.517], [1.375, 5.619, 18.141], [1.262, 2.481, 15.688], [10.135, 8.069, 14.585], [4.826, 6.068, 14.302], [1.696, 5.1, 19.594], [8.973, 3.266, 18.446], [5.64, 0.149, 17.914], [9.13, 9.039, 15.22], [8.331, 5.912, 15.332], [3.893, 4.667, 18.363], [6.994, 5.786, 14.653], [10.302, 5.543, 18.236], [11.201, 7.686, 15.585], [10.639, 8.512, 13.263]]}, "notes_on_the_results": {"note": "This is one small cell. Its step scatters from cell to cell by 0.6 to 1.2 V, depending on the layer, so only the mean of many is a prediction. A state's shares are as the DFT code divides it among the atoms, and another division would give other shares. In 26 of the 114 cells in the mean, cutting 3 bonds or fewer would part the two films. The other 88 have a mean shift of −0.44 ± 0.13 V."}, "run_times": ["melt and quench of 2 cells with the learned potential PET-MAD, 64 runs (170 atoms): 2,610 to 5,539 s each on 4 vCPUs (AMD EPYC, Intel Xeon).", "r²SCAN relaxation, 128 runs (170 atoms): 126 to 662 s each on 16 vCPUs (AMD EPYC, Intel Xeon).", "HSE06 single point, 3 runs (170 atoms): 481 to 887 s each on 16 vCPUs (AMD EPYC, Intel Xeon)."]}